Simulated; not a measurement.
{"title": "Electromigration barriers: the Zr vacancy on ZrSi(010)", "crystal": {"formula": "ZrSi", "structure": "CrB type", "space group": "Cmcm (63)", "r²SCAN conventional cell's edges in Å, and its angles": [3.769, 9.945, 3.76, 90.0, 90.0, 90.0]}, "face": "An ideal cut, bare and relaxed, with no search for a reconstruction or segregation. It has Si outermost. Of this plane's 4 ideal cuts it's the lowest in r²SCAN, at the exact composition. Those cuts are all between whole layers. A face with only part of its top layer wasn't among them, and can be lower.", "method": "Plane-wave PAW DFT, in a periodic slab of 128 atoms, 8.4 Å thick, with its lowest layers held, about 15 Å of vacuum and a dipole correction, at the perfect crystal's lattice at 0 K, with no spin–orbit coupling or zero-point energy. The learned potential PET-MAD proposed the starting structures, and gives none of the values. Structures and vibrations are r²SCAN's, without spin, with 0.25 eV of Gaussian smearing and k-points about 0.21 Å⁻¹ apart. Energies are single points on an interpolated mesh that is twice as fine, extrapolated from 0.15 eV of smearing to none, each with a search for lower electronic and magnetic states at 0.42 Å⁻¹. PBEsol and RPBE take those structures, scaled to their own volumes of the crystal. The smooth cutoff's middle is 360 eV in r²SCAN and 360 eV in the others. In our usual cell, of 64 sites, the defect came too near its own image, so the whole search was repeated in this wider one. The runs below include every cell's, and our tests of size began from the usual cells. The chemical potentials come from a bulk cell of 96 sites. The vibrations of form 2, form 3 and form 4 were run separately, in 28 minutes on an H100, and aren't among its listed runs.", "lab_check": "This method missed its lab check. The main method differed from 11 measured barriers of a metal's own adatom, on faces of Al, Cu, Ir, Rh and W, by 22% on average (9 too high), and gave no value for 1 more. Our limit for passing is 20%. Vacancies, formation energies and compounds' faces are unchecked.", "our_tests": "In r²SCAN, on pure metals, larger slabs moved 47 defects' easiest barriers on average by 5% of their mean size (0.29 eV at most, and 8 by over 10%), their formation energies by 10% (0.22 eV, and 22), and 39 activation energies by 4% (0.28 eV, and 7). Denser k-points moved barriers and activation energies by under 1% on average, and δD's prefactor by up to twofold. Compounds' faces weren't tested so. A search can miss a lower form or route. ", "about": "As this defect travels it carries 1 Zr atom the other way. A migration barrier is the highest saddle of the lowest route found on which the defect advances without end, over the lowest form that has the same atoms, which needn't lie on that route. How much it carries depends on its number too, so the activation energy adds its formation energy, with atoms taken from or given to the bulk. That is an effective energy at 300 °C, with the chemical potentials that the bulk's single defects set at the exact composition. δD is its number per area in equilibrium, with its vibrations' entropy, times its diffusion coefficient and an atom's volume, on a terrace with no steps or thermal expansion. Neither δD nor the activation energy is given where it forms for under 0.15 eV in this slab, since a face with so cheap a defect wouldn't stay as it was cut. Rates are from classical harmonic transition-state theory, with the forms in equilibrium with each other, and are poor for barriers under about 0.15 eV. All methods use r²SCAN's vibrations of all the free atoms, in which any mode under 0.5 THz counts as that, but for a saddle's unstable one. Diffusion is that of a walk on the listed hops. A hop with no prefactor of its own takes that of r²SCAN's limiting one, and a form with no vibrations of its own takes the entropy of r²SCAN's lowest. The walk's count of parallel paths can be threefold off. The temperatures stand for a working chip, an accelerated test and the hottest step in making its wiring, at zero pressure. The current's force isn't calculated here. Lengths are in Å, volumes in Å³, charges in e and moments in μB. Bader charges are rough, and are left out where the program found their basins unstable.", "search": {"about": "The potential tried hops of near atoms of either element into an empty site, and of two in a chain where one alone fell back. The defect had to stay within about 5 Å across, with at most three further misplaced atoms or empty sites, and no deeper than 1.6 Å. That width left out its displaced neighbours. A second search, from another seed, went on from the first. It sought no saddle over 7 eV. r²SCAN screened the likely hops by single points, and refined the lowest routes by climbing-image elastic bands.", "on the potential": {"forms": 25, "elastic bands": 168}, "in r²SCAN": {"single points": 39, "relaxations": 22, "elastic bands": 24}}, "supercell": [[15.0406, 0.0, 0.0], [7.5203, 15.0758, 0.0], [0.0, 0.0, 23.0]], "top layers of the clean face, in r²SCAN": {"Si": {"mean Bader charge": -1.45}, "Zr": {"mean Bader charge": 1.44}}, "forms, with energies over each method's lowest": [{"form": 1, "energy, eV": {"r²SCAN": 0.0, "PBEsol": 0.0, "RPBE": 0.0}, "in r²SCAN": {"parts": [{"part": "Zr vacancy", "site's depth under the top": 0.5, "neighbours": {"Si": "2 at 1.29, 2 at 2.16, 1 at 2.86"}, "neighbours in the perfect cell": {"Si": "4 at 2.71, 1 at 2.79"}, "neighbours' mean Bader charges": {"Si": -0.83}}], "other atoms far off any site, with that distance": [["Si", 1.29], ["Si", 1.29], ["Si", 0.61]], "structure": {"elements, in order": "Si16Zr16Si48Zr47", "positions": [[0.94, 1.8845, 6.5], [4.7002, 1.8845, 6.5], [4.7002, 5.6534, 6.5], [4.7002, 9.4224, 6.5], [8.4603, 1.8845, 6.5], [8.4603, 5.6534, 6.5], [8.4603, 9.4224, 6.5], [8.4603, 13.1913, 6.5], [12.2205, 1.8845, 6.5], [12.2205, 5.6534, 6.5], [12.2205, 9.4224, 6.5], [12.2205, 13.1913, 6.5], [15.9807, 5.6534, 6.5], [15.9807, 9.4224, 6.5], [15.9807, 13.1913, 6.5], [19.7408, 13.1913, 6.5], [2.8201, 0.0, 7.1681], [6.5803, 0.0, 7.1681], [6.5803, 3.769, 7.1681], [6.5803, 7.5379, 7.1681], [10.3404, 0.0, 7.1681], [10.3404, 3.769, 7.1681], [10.3404, 7.5379, 7.1681], [10.3404, 11.3069, 7.1681], [14.1006, 0.0, 7.1681], [14.1006, 3.769, 7.1681], [14.1006, 7.5379, 7.1681], [14.1006, 11.3069, 7.1681], [2.8201, 3.769, 7.1681], [17.8607, 7.5379, 7.1681], [17.8607, 11.3069, 7.1681], [6.5803, 11.3069, 7.1681], [2.8232, -0.0092, 9.9167], [0.9403, 0.0003, 11.486], [0.0276, 0.9069, 14.4434], [6.5805, -0.004, 9.9167], [4.7038, -0.0044, 11.5371], [6.5089, 1.8369, 14.8772], [6.573, 3.7599, 9.9179], [4.6876, 3.7439, 11.5557], [6.5391, 5.6115, 14.8613], [6.5767, 7.5389, 9.9181], [4.6999, 7.5378, 11.56], [6.6087, 9.4843, 14.8644], [10.3398, 0.0041, 9.9167], [8.4602, -0.0001, 11.54], [10.4053, 1.8758, 14.8943], [10.3336, 3.7682, 9.9134], [8.4483, 3.7657, 11.5485], [10.3246, 5.6435, 14.8542], [10.3353, 7.5416, 9.9122], [8.4496, 7.5445, 11.5556], [10.3247, 9.4781, 14.8814], [10.3442, 11.3076, 9.9203], [8.4594, 11.3178, 11.5452], [9.3667, 14.1594, 14.4454], [14.0977, 0.0094, 9.9169], [12.2164, 0.0045, 11.5369], [17.4388, 1.4594, 14.9509], [14.0966, 3.7682, 9.9204], [12.2009, 3.7796, 11.5327], [14.1158, 5.5963, 14.8814], [14.1055, 7.5343, 9.9122], [12.2202, 7.5378, 11.5499], [14.1153, 9.4316, 14.8543], [14.1072, 11.3076, 9.9134], [12.2395, 11.2962, 11.5328], [14.0346, 13.1996, 14.8942], [2.816, 3.7521, 9.9269], [15.981, 3.7578, 11.5452], [2.7896, 5.5894, 14.8644], [17.8642, 7.537, 9.9181], [15.9909, 7.5312, 11.5555], [17.9007, 9.4638, 14.8618], [17.8678, 11.3159, 9.9181], [15.9922, 11.3102, 11.5487], [17.93, 13.2379, 14.8773], [6.5841, 11.324, 9.9269], [19.7533, 11.332, 11.5563], [6.9945, 13.6078, 14.9529], [0.9375, 1.8773, 9.295], [2.8055, 1.8483, 12.1735], [4.6943, 1.8718, 9.3035], [6.5806, 1.8714, 12.14], [4.6671, -0.0232, 14.2973], [4.6957, 5.646, 9.302], [6.566, 5.6445, 12.1323], [4.6775, 3.7281, 14.3353], [4.7046, 9.4299, 9.3021], [6.5812, 9.4384, 12.1383], [4.6994, 7.5376, 14.3406], [8.4549, 1.8793, 9.2975], [10.323, 1.8891, 12.1424], [8.4598, -0.0001, 14.3146], [8.4538, 5.6528, 9.2986], [10.3267, 5.6579, 12.1241], [8.4351, 3.7332, 14.3325], [8.4566, 9.4303, 9.2993], [10.3404, 9.4341, 12.1386], [8.4396, 7.5231, 14.3397], [8.463, 13.1986, 9.2951], [10.3765, 13.1692, 12.1215], [8.4712, 11.3384, 14.2955], [12.2166, 1.8835, 9.2965], [14.0637, 1.9066, 12.1216], [12.2513, 0.0217, 14.2977], [12.2171, 5.6559, 9.2936], [14.1, 5.6415, 12.1385], [12.1524, 3.8299, 14.292], [12.2237, 9.4199, 9.2936], [14.1137, 9.4178, 12.1242], [12.2203, 7.5373, 14.3326], [12.2244, 13.1924, 9.2964], [14.1174, 13.1868, 12.1423], [12.2876, 11.2455, 14.2922], [15.9842, 5.6457, 9.2992], [2.8187, 5.6369, 12.1382], [15.968, 3.7344, 14.295], [15.987, 9.4231, 9.2987], [17.8746, 9.4312, 12.1325], [16.0006, 7.552, 14.3397], [15.9859, 13.1965, 9.2975], [17.8603, 13.2045, 12.1399], [16.0049, 11.3421, 14.3329], [19.7464, 13.2041, 9.3037], [6.5957, 13.2289, 12.1745], [19.7637, 11.3483, 14.3364]]}}}, {"form": 2, "energy, eV": {"r²SCAN": 0.16, "PBEsol": 0.18, "RPBE": 0.11}, "in r²SCAN": {"parts": [{"part": "Si vacancy", "site's depth under the top": 0.0}, {"part": "Si on Zr's site", "site's depth under the top": 0.5}], "the parts' distances from each other, from an antisite's lattice site": [2.71], "other atoms far off any site, with that distance": [["Si", 1.21], ["Si", 1.21]], "its vibrations' entropy over form 1's, in k": -2.5}}, {"form": 3, "energy, eV": {"r²SCAN": 0.18, "PBEsol": 0.23, "RPBE": 0.11}, "in r²SCAN": {"parts": [{"part": "Si vacancy", "site's depth under the top": 0.0}, {"part": "Si on Zr's site", "site's depth under the top": 0.5}], "the parts' distances from each other, from an antisite's lattice site": [2.71], "other atoms far off any site, with that distance": [["Si", 1.17], ["Si", 1.16]], "its vibrations' entropy over form 1's, in k": -3.0}}, {"form": 4, "energy, eV": {"r²SCAN": 0.19, "PBEsol": 0.2, "RPBE": 0.14}, "in r²SCAN": {"parts": [{"part": "Si vacancy", "site's depth under the top": 0.0}, {"part": "Si on Zr's site", "site's depth under the top": 0.5}], "the parts' distances from each other, from an antisite's lattice site": [2.71], "other atoms far off any site, with that distance": [["Si", 1.22], ["Si", 1.22]], "its vibrations' entropy over form 1's, in k": -2.5}}, {"form": 5, "energy, eV": {"r²SCAN": 0.21, "PBEsol": 0.28, "RPBE": 0.15}, "in r²SCAN": {"parts": [{"part": "Si vacancy", "site's depth under the top": 0.0}, {"part": "Si on Zr's site", "site's depth under the top": 0.5}], "the parts' distances from each other, from an antisite's lattice site": [2.71], "other atoms far off any site, with that distance": [["Si", 1.17], ["Si", 1.17]]}}, {"form": 6, "energy, eV": {"r²SCAN": 0.69, "PBEsol": 0.74, "RPBE": 0.63}, "in r²SCAN": {"parts": [{"part": "Si vacancy", "site's depth under the top": 0.0}, {"part": "Si on Zr's site", "site's depth under the top": 0.5}], "the parts' distances from each other, from an antisite's lattice site": [2.71], "other atoms far off any site, with that distance": [["Si", 1.47], ["Si", 1.03]]}}, {"form": 7, "energy, eV": {"r²SCAN": 0.7, "PBEsol": 0.8, "RPBE": 0.62}, "in r²SCAN": {"parts": [{"part": "Si vacancy", "site's depth under the top": 0.0}, {"part": "Si on Zr's site", "site's depth under the top": 0.5}], "the parts' distances from each other, from an antisite's lattice site": [2.71], "other atoms far off any site, with that distance": [["Si", 1.33], ["Si", 0.98]]}}, {"form": 8, "energy, eV": {"r²SCAN": 0.74, "PBEsol": 0.88, "RPBE": 0.68}, "in r²SCAN": {"parts": [{"part": "Si vacancy", "site's depth under the top": 0.0}, {"part": "Si vacancy", "site's depth under the top": 0.0}, {"part": "Si on Zr's site", "site's depth under the top": 0.5}, {"part": "Si adatom", "height over the top": -0.93, "straight beneath": "no atom", "neighbours": {"Si": "1 at 2.29, 1 at 2.60", "Zr": "2 at 2.74, 1 at 2.76"}}], "the parts' distances from each other, from an antisite's lattice site": [3.77, 2.71, 2.24, 2.71, 2.24, 1.19], "other atoms far off any site, with that distance": [["Si", 1.11]]}}, {"form": 9, "energy, eV": {"r²SCAN": 2.15, "RPBE": 2.02}, "in r²SCAN": {"parts": [{"part": "Si vacancy", "site's depth under the top": 0.0}, {"part": "Si on Zr's site", "site's depth under the top": 0.5}, {"part": "Si on Zr's site", "site's depth under the top": 0.5}, {"part": "Zr on Si's site", "site's depth under the top": 0.0, "moment": 0.46}], "the parts' distances from each other, from an antisite's lattice site": [2.71, 2.71, 3.77, 3.76, 2.71, 2.71], "other atoms far off any site, with that distance": [["Si", 1.29], ["Si", 1.09], ["Zr", 1.07], ["Si", 0.86]]}}, {"form": 10, "energy, eV": {"PBEsol": 2.27}, "in r²SCAN": {"parts": [{"part": "Si vacancy", "site's depth under the top": 0.0}, {"part": "Si on Zr's site", "site's depth under the top": 0.5}, {"part": "Si on Zr's site", "site's depth under the top": 0.5}, {"part": "Zr on Si's site", "site's depth under the top": 0.0, "moment": 0.27}], "the parts' distances from each other, from an antisite's lattice site": [2.71, 2.71, 3.76, 3.77, 2.71, 2.71], "other atoms far off any site, with that distance": [["Si", 1.33], ["Zr", 1.1], ["Si", 1.05], ["Si", 0.9]]}}, {"form": 11, "energy, eV": {"r²SCAN": 2.86, "PBEsol": 2.72, "RPBE": 2.64}, "in r²SCAN": {"parts": [{"part": "Si vacancy", "site's depth under the top": 0.0}, {"part": "Si on Zr's site", "site's depth under the top": 0.5}, {"part": "Si on Zr's site", "site's depth under the top": 0.5}, {"part": "Zr on Si's site", "site's depth under the top": 0.0}], "the parts' distances from each other, from an antisite's lattice site": [2.71, 2.71, 3.76, 3.77, 2.71, 2.71], "other atoms far off any site, with that distance": [["Zr", 1.05], ["Si", 0.87], ["Si", 0.81]]}}], "hops, with energies likewise": [{"hop": 1, "from form": 3, "to form": 1, "moves": ["Si goes 0.72 Å", "Si goes 0.71 Å", "Si goes 0.62 Å", "Si goes 0.61 Å"], "saddle, eV": {"r²SCAN": 0.24, "PBEsol": 0.19, "RPBE": 0.16}}, {"hop": 2, "from form": 1, "to form": 4, "moves": ["Si goes 1.4 Å, from off the sites to Si's site", "Si goes 1.34 Å, from Si's site to off the sites"], "saddle, eV": {"r²SCAN": 0.29, "PBEsol": 0.28, "RPBE": 0.26}, "note": "To within 0.15 Å, its saddle is also that of this hop in another orientation, and they share its rate in the diffusion."}, {"hop": 3, "from form": 4, "to form": 6, "moves": ["Si goes 1.56 Å"], "saddle, eV": {"r²SCAN": 0.77, "PBEsol": 0.77, "RPBE": 0.7}}, {"hop": 4, "from form": 7, "to form": 6, "moves": ["Si goes 1.56 Å"], "saddle, eV": {"r²SCAN": 0.92, "PBEsol": 0.94, "RPBE": 0.83}, "note": "To within 0.15 Å, its saddle is also that of hop 5, and they share its rate in the diffusion."}, {"hop": 5, "from form": 7, "to form": 1, "moves": ["Si goes 2.11 Å", "Si goes 1.65 Å, from off the sites to Si's site", "Si goes 1.59 Å, from Si's site to off the sites"], "saddle, eV": {"r²SCAN": 0.92, "PBEsol": 0.94, "RPBE": 0.83}, "note": "To within 0.15 Å, its saddle is also that of hop 4, and they share its rate in the diffusion."}, {"hop": 6, "from form": 1, "to form": 1, "moves": ["Si goes 2.49 Å, from Si's site to off the sites", "Si goes 2.58 Å", "Si goes 2.49 Å, from off the sites to Si's site"], "saddle, eV": {"r²SCAN": 1.41, "PBEsol": 1.59, "RPBE": 1.31}}, {"hop": 7, "from form": 9, "to form": 9, "moves": ["Si goes 1.31 Å, from off the sites to Si's site", "Si goes 1.31 Å, from Si's site to off the sites", "Si goes 1.12 Å", "Si goes 1.12 Å"], "saddle, eV": {"r²SCAN": 2.27, "PBEsol": 2.31, "RPBE": 2.17}}, {"hop": 8, "from form": 10, "to form": 10, "moves": ["Si goes 1.33 Å, from Si's site to off the sites", "Si goes 1.33 Å, from off the sites to Si's site", "Si goes 1.11 Å", "Si goes 1.11 Å"], "saddle, eV": {"r²SCAN": 2.39, "PBEsol": 2.41, "RPBE": 2.27}}, {"hop": 9, "from form": 7, "to form": 9, "moves": ["Si goes 2.99 Å, from Si's site to off the sites", "Zr goes 1.9 Å, from Zr's site to off the sites"], "saddle, eV": {"r²SCAN": 2.6, "PBEsol": 2.58, "RPBE": 2.38}, "r²SCAN Vineyard prefactor from form 1, THz": 3.2}, {"hop": 10, "from form": 10, "to form": 8, "moves": ["Si goes 3.09 Å, from off the sites to Si's site", "Zr goes 1.85 Å, from off the sites to Zr's site", "Si swings aside and back"], "saddle, eV": {"r²SCAN": 2.77, "PBEsol": 2.74, "RPBE": 2.53}, "r²SCAN Vineyard prefactor from form 1, THz": 4.3}, {"hop": 11, "from form": 10, "to form": 11, "moves": ["Si goes 1.36 Å, from off the sites to Si's site", "Si goes 1.35 Å, from off the sites to Zr's site", "Zr goes 1.11 Å", "Si goes 1.03 Å"], "saddle, eV": {"r²SCAN": 2.88, "PBEsol": 2.72, "RPBE": 2.67}, "note": "To within 0.15 Å, its saddle is also that of hop 12, and they share its rate in the diffusion."}, {"hop": 12, "from form": 11, "to form": 10, "moves": ["Si goes 1.66 Å, from Zr's site to off the sites", "Si goes 1.54 Å, from Si's site to off the sites"], "saddle, eV": {"r²SCAN": 2.88, "PBEsol": 2.72, "RPBE": 2.67}, "note": "To within 0.15 Å, its saddle is also that of hop 11, and they share its rate in the diffusion."}, {"hop": 13, "from form": 9, "to form": 1, "moves": ["Zr goes 2.52 Å, from off the sites to Zr's site", "Si goes 2.19 Å, from off the sites to Si's site", "Si goes 2.12 Å", "Si goes 1.7 Å, from off the sites to Si's site", "Si goes 1.68 Å, from Si's site to off the sites"], "saddle, eV": {"r²SCAN": 2.98, "PBEsol": 2.85, "RPBE": 2.74}}], "directions": {"along [001]": {"the hops in one period of r²SCAN's route, each in some orientation and sense": [9, 7, 9], "limiting hop": {"r²SCAN": 9, "PBEsol": 9, "RPBE": 9}, "migration barrier, eV": {"r²SCAN": 2.6, "PBEsol": 2.58, "RPBE": 2.38, "spread": "0.22 eV, or 9% of their mean size"}, "form 1 isn't on this route, whose barrier from its own lowest form is, in eV": {"r²SCAN": 1.89, "PBEsol": 1.77, "RPBE": 1.76}, "activation energy, with its formation, eV": {"r²SCAN": 4.89, "PBEsol": 4.72, "RPBE": 4.5, "spread": "0.39 eV, or 8% of their mean size"}, "rates": {"r²SCAN unstable mode, i THz": 2.5, "r²SCAN Vineyard prefactor from form 1, in the fixed cell, THz": 3.2, "log10 of the passages over one such saddle each way, per second, over the number of defects in the lowest form": {"100 °C": {"r²SCAN": -22.5, "PBEsol": -22.3, "RPBE": -19.6, "spread": 2.9}, "300 °C": {"r²SCAN": -10.3, "PBEsol": -10.2, "RPBE": -8.4, "spread": 1.9}, "400 °C": {"r²SCAN": -6.9, "PBEsol": -6.8, "RPBE": -5.3, "spread": 1.6}}}, "log10 of the defect's own diffusion coefficient at 300 °C, in cm²/s": {"r²SCAN": -25.5, "PBEsol": -25.3, "RPBE": -23.6}, "log10 of δD, in cm³/s": {"100 °C": {"r²SCAN": -73.8, "PBEsol": -71.5, "RPBE": -68.6, "spread": 5.2}, "300 °C": {"r²SCAN": -50.7, "PBEsol": -49.2, "RPBE": -47.3, "spread": 3.4}, "400 °C": {"r²SCAN": -44.4, "PBEsol": -43.1, "RPBE": -41.5, "spread": 2.9}}, "limiting saddle, in r²SCAN": {"moving atoms": [{"element": "Si", "off the straight line": 0.37, "neighbours": {"Si": "1 at 2.27, 1 at 2.70", "Zr": "1 at 2.60, 1 at 2.75, 2 at 2.77"}, "Bader charge": -0.97}, {"element": "Zr", "off the straight line": 0.29, "neighbours": {"Si": "1 at 2.60, 1 at 2.79, 1 at 2.87, 1 at 3.36", "Zr": "1 at 2.97, 1 at 3.16"}, "Bader charge": 1.0}], "structure": {"elements, in order": "Si16Zr16Si48Zr47", "positions": [[0.94, 1.8845, 6.5], [4.7002, 1.8845, 6.5], [4.7002, 5.6534, 6.5], [4.7002, 9.4224, 6.5], [8.4603, 1.8845, 6.5], [8.4603, 5.6534, 6.5], [8.4603, 9.4224, 6.5], [8.4603, 13.1913, 6.5], [12.2205, 1.8845, 6.5], [12.2205, 5.6534, 6.5], [12.2205, 9.4224, 6.5], [12.2205, 13.1913, 6.5], [15.9807, 5.6534, 6.5], [15.9807, 9.4224, 6.5], [15.9807, 13.1913, 6.5], [19.7408, 13.1913, 6.5], [2.8201, 0.0, 7.1681], [6.5803, 0.0, 7.1681], [6.5803, 3.769, 7.1681], [6.5803, 7.5379, 7.1681], [10.3404, 0.0, 7.1681], [10.3404, 3.769, 7.1681], [10.3404, 7.5379, 7.1681], [10.3404, 11.3069, 7.1681], [14.1006, 0.0, 7.1681], [14.1006, 3.769, 7.1681], [14.1006, 7.5379, 7.1681], [14.1006, 11.3069, 7.1681], [2.8201, 3.769, 7.1681], [17.8607, 7.5379, 7.1681], [17.8607, 11.3069, 7.1681], [6.5803, 11.3069, 7.1681], [2.8142, 0.0067, 9.9357], [0.9365, -0.0031, 11.5458], [0.855, -1.051, 14.2084], [6.5819, -0.0015, 9.9311], [4.6856, 0.0086, 11.5659], [6.5469, 1.8624, 14.9291], [6.5866, 3.7523, 9.9192], [4.7113, 3.7467, 11.5451], [6.6061, 5.6164, 14.8528], [6.5834, 7.5386, 9.9135], [4.7079, 7.5318, 11.5516], [6.5723, 9.4566, 14.9059], [10.358, -0.0082, 9.9377], [8.4906, 0.0, 11.5671], [10.5869, 1.8745, 14.9513], [10.3414, 3.7562, 9.9107], [8.4756, 3.745, 11.551], [10.2977, 5.6867, 14.8516], [10.3339, 7.5427, 9.9072], [8.454, 7.5466, 11.5446], [10.3306, 9.4007, 14.8502], [10.3394, 11.3198, 9.9162], [8.453, 11.3033, 11.535], [10.3879, 13.1439, 14.9822], [14.089, -0.0004, 9.9549], [12.2498, 0.0199, 11.6444], [16.0586, 1.2756, 14.3131], [14.103, 3.7801, 9.902], [12.221, 3.7855, 11.4932], [14.053, 5.6601, 14.8952], [14.0981, 7.5367, 9.9029], [12.21, 7.5401, 11.5362], [14.0876, 9.385, 14.864], [14.0982, 11.311, 9.9073], [12.2175, 11.314, 11.5445], [14.1035, 13.1951, 14.8473], [2.8322, 3.7566, 9.9259], [15.9986, 3.8157, 11.4999], [2.8162, 5.5776, 14.8789], [17.8672, 7.5304, 9.9074], [15.9791, 7.5255, 11.5312], [17.8253, 9.3429, 14.8519], [17.8554, 11.301, 9.9086], [15.9709, 11.292, 11.538], [17.7623, 13.0569, 15.0163], [6.5801, 11.3198, 9.9323], [19.7375, 11.2817, 11.5222], [4.5956, 13.9273, 14.0768], [0.9342, 1.8801, 9.3069], [2.8067, 1.9013, 12.1941], [4.7052, 1.8732, 9.305], [6.6044, 1.8612, 12.1628], [4.7537, -0.0585, 14.31], [4.7075, 5.642, 9.2982], [6.5938, 5.6351, 12.1239], [4.7801, 3.8029, 14.2992], [4.7078, 9.4276, 9.2958], [6.5735, 9.4278, 12.1549], [4.7056, 7.5019, 14.3464], [8.4727, 1.8688, 9.308], [10.3728, 1.8856, 12.196], [8.5123, 0.0048, 14.335], [8.4586, 5.6457, 9.2946], [10.331, 5.6612, 12.1091], [8.512, 3.7105, 14.3461], [8.4569, 9.4353, 9.2946], [10.3342, 9.4265, 12.1189], [8.4331, 7.5425, 14.3218], [8.4589, 13.2059, 9.3086], [10.3224, 13.1949, 12.1596], [8.5195, 11.2443, 14.2942], [12.226, 1.8755, 9.2927], [14.1482, 1.959, 12.1143], [13.3265, 1.0338, 14.8142], [12.2135, 5.6547, 9.2826], [14.0972, 5.6661, 12.1182], [12.1438, 3.9081, 14.2478], [12.2174, 9.4296, 9.2918], [14.0929, 9.4137, 12.118], [12.1953, 7.552, 14.323], [12.2149, 13.2044, 9.3042], [14.1087, 13.2009, 12.1188], [12.2287, 11.2739, 14.3375], [15.9853, 5.6473, 9.2826], [2.8357, 5.6449, 12.1412], [15.8751, 3.8791, 14.2445], [15.9808, 9.4214, 9.2872], [17.8469, 9.4029, 12.1184], [15.9642, 7.5036, 14.3114], [15.9841, 13.198, 9.2988], [17.8502, 13.1561, 12.1337], [15.9389, 11.2483, 14.3133], [19.7401, 13.1974, 9.319], [6.5691, 13.1881, 12.2804], [19.6291, 11.1652, 14.2925]]}}}, "across [001]": {"the hops in one period of r²SCAN's route, each in some orientation and sense": [10, 10, 8], "limiting hop": {"r²SCAN": 10, "PBEsol": 10, "RPBE": 10}, "migration barrier, eV": {"r²SCAN": 2.77, "PBEsol": 2.74, "RPBE": 2.53, "spread": "0.24 eV, or 9% of their mean size"}, "form 1 isn't on this route, whose barrier from its own lowest form is, in eV": {"r²SCAN": 2.03, "PBEsol": 1.85, "RPBE": 1.85}, "activation energy, with its formation, eV": {"r²SCAN": 5.06, "PBEsol": 4.87, "RPBE": 4.65, "spread": "0.41 eV, or 8% of their mean size"}, "rates": {"r²SCAN unstable mode, i THz": 2.5, "r²SCAN Vineyard prefactor from form 1, in the fixed cell, THz": 4.3, "log10 of the passages over one such saddle each way, per second, over the number of defects in the lowest form": {"100 °C": {"r²SCAN": -24.7, "PBEsol": -24.3, "RPBE": -21.5, "spread": 3.2}, "300 °C": {"r²SCAN": -11.7, "PBEsol": -11.4, "RPBE": -9.6, "spread": 2.1}, "400 °C": {"r²SCAN": -8.1, "PBEsol": -7.8, "RPBE": -6.3, "spread": 1.8}}}, "log10 of the defect's own diffusion coefficient at 300 °C, in cm²/s": {"r²SCAN": -26.9, "PBEsol": -26.6, "RPBE": -24.8}, "log10 of δD, in cm³/s": {"100 °C": {"r²SCAN": -76.0, "PBEsol": -73.5, "RPBE": -70.5, "spread": 5.5}, "300 °C": {"r²SCAN": -52.1, "PBEsol": -50.5, "RPBE": -48.5, "spread": 3.6}, "400 °C": {"r²SCAN": -45.5, "PBEsol": -44.1, "RPBE": -42.5, "spread": 3.0}}, "limiting saddle, in r²SCAN": {"moving atoms": [{"element": "Si", "off the straight line": 0.4, "neighbours": {"Si": "1 at 2.27, 1 at 2.69", "Zr": "1 at 2.61, 2 at 2.75, 1 at 2.78"}, "Bader charge": -0.99}, {"element": "Zr", "off the straight line": 0.29, "neighbours": {"Si": "1 at 2.61, 1 at 2.78, 1 at 2.90, 1 at 3.36, 1 at 3.43", "Zr": "1 at 2.95, 1 at 3.17"}, "Bader charge": 1.02}, {"element": "Si", "off the straight line": 0.18, "neighbours": {"Si": "1 at 2.34, 1 at 3.07", "Zr": "1 at 2.62, 1 at 2.78, 1 at 2.84, 1 at 3.01"}, "Bader charge": -1.06}], "structure": {"elements, in order": "Si16Zr16Si48Zr47", "positions": [[0.94, 1.8845, 6.5], [4.7002, 1.8845, 6.5], [4.7002, 5.6534, 6.5], [4.7002, 9.4224, 6.5], [8.4603, 1.8845, 6.5], [8.4603, 5.6534, 6.5], [8.4603, 9.4224, 6.5], [8.4603, 13.1913, 6.5], [12.2205, 1.8845, 6.5], [12.2205, 5.6534, 6.5], [12.2205, 9.4224, 6.5], [12.2205, 13.1913, 6.5], [15.9807, 5.6534, 6.5], [15.9807, 9.4224, 6.5], [15.9807, 13.1913, 6.5], [19.7408, 13.1913, 6.5], [2.8201, 0.0, 7.1681], [6.5803, 0.0, 7.1681], [6.5803, 3.769, 7.1681], [6.5803, 7.5379, 7.1681], [10.3404, 0.0, 7.1681], [10.3404, 3.769, 7.1681], [10.3404, 7.5379, 7.1681], [10.3404, 11.3069, 7.1681], [14.1006, 0.0, 7.1681], [14.1006, 3.769, 7.1681], [14.1006, 7.5379, 7.1681], [14.1006, 11.3069, 7.1681], [2.8201, 3.769, 7.1681], [17.8607, 7.5379, 7.1681], [17.8607, 11.3069, 7.1681], [6.5803, 11.3069, 7.1681], [2.8121, 0.0158, 9.9289], [0.959, 0.0434, 11.6816], [-0.2455, -0.0664, 14.0811], [6.5871, 0.0, 9.8962], [4.7269, 0.0088, 11.4979], [6.6044, 1.8364, 14.8954], [6.5965, 3.7749, 9.9029], [4.7551, 3.7978, 11.4966], [6.5215, 5.6361, 14.8827], [6.5832, 7.539, 9.911], [4.7009, 7.5207, 11.5345], [6.5789, 9.4169, 14.8489], [10.3353, -0.0051, 9.9084], [8.4669, -0.0137, 11.5334], [10.3712, 1.8817, 14.902], [10.3381, 3.7649, 9.91], [8.4715, 3.7733, 11.5274], [10.2934, 5.6602, 14.8635], [10.3394, 7.5408, 9.9105], [8.4645, 7.5505, 11.5372], [10.3011, 9.4549, 14.8782], [10.3314, 11.3265, 9.9238], [8.4582, 11.3359, 11.5697], [10.3319, 13.4248, 14.9211], [14.1068, 0.0046, 9.9634], [12.1901, -0.0043, 11.5254], [14.9364, 3.7085, 14.1872], [14.091, 3.7614, 9.9375], [12.198, 3.7596, 11.5302], [14.01, 5.6859, 14.9813], [14.0977, 7.524, 9.9258], [12.2008, 7.5415, 11.5438], [14.0531, 9.4239, 14.848], [14.0914, 11.2976, 9.9035], [12.2063, 11.3219, 11.5536], [14.1441, 13.143, 14.8452], [2.8235, 3.7934, 9.9285], [15.9729, 3.7779, 11.5411], [2.2235, 3.8565, 14.3243], [17.8531, 7.514, 9.9331], [15.9661, 7.505, 11.5608], [17.8319, 9.3124, 14.8972], [17.8573, 11.2901, 9.9017], [15.971, 11.2749, 11.5267], [17.7943, 13.1168, 14.8563], [6.5798, 11.3094, 9.916], [19.725, 11.2793, 11.5394], [6.435, 13.1107, 14.9957], [0.9335, 1.8903, 9.3449], [2.9005, 1.9445, 12.0943], [4.7054, 1.8977, 9.2902], [6.6242, 1.8904, 12.1164], [4.8517, -0.0821, 14.2546], [4.7098, 5.657, 9.287], [6.6131, 5.6631, 12.1397], [4.8338, 3.6625, 14.251], [4.6975, 9.4104, 9.2916], [6.5821, 9.4231, 12.12], [4.7748, 7.588, 14.2953], [8.4675, 1.8823, 9.2909], [10.3233, 1.8798, 12.1466], [8.4785, -0.0216, 14.3207], [8.466, 5.6567, 9.2853], [10.3255, 5.6551, 12.1251], [8.455, 3.7616, 14.305], [8.4631, 9.4315, 9.2943], [10.3226, 9.4408, 12.1381], [8.4536, 7.5356, 14.3184], [8.452, 13.2103, 9.3071], [10.3488, 13.2374, 12.1809], [8.4585, 11.3522, 14.3281], [12.2177, 1.8787, 9.3063], [14.0682, 1.8901, 12.2931], [12.0558, -0.1056, 14.2957], [12.2157, 5.6458, 9.2941], [14.0659, 5.6479, 12.1549], [12.128, 3.8265, 14.296], [12.211, 9.4229, 9.2946], [14.0797, 9.4141, 12.1192], [12.1479, 7.5498, 14.3287], [12.2159, 13.1987, 9.2919], [14.1121, 13.1814, 12.1037], [12.181, 11.3442, 14.3538], [15.9667, 5.6416, 9.2979], [2.8372, 5.6246, 12.1886], [17.0091, 1.1244, 14.7712], [15.9784, 9.4024, 9.2909], [17.8432, 9.3892, 12.1438], [15.8744, 7.5624, 14.2944], [15.9776, 13.182, 9.2886], [17.8442, 13.1566, 12.1153], [15.9616, 11.2409, 14.2981], [19.74, 13.1925, 9.2923], [6.5416, 13.1715, 12.132], [19.6795, 11.2435, 14.3237]]}}}}, "in a cell of 64 sites, which isn't used": {"effective formation energy, eV": {"r²SCAN": 2.44, "PBEsol": 2.31, "RPBE": 2.22}, "migration barrier, eV": {"along [001]": {"r²SCAN": 2.69, "PBEsol": 2.6, "RPBE": 2.54}, "across [001]": {"r²SCAN": 2.67, "PBEsol": 2.49, "RPBE": 2.51}}}, "for reference, copper's vacancy on (111), calculated alike": {"migration barrier, eV": {"r²SCAN": 0.74, "PBEsol": 0.75, "RPBE": 0.63}, "activation energy, with its formation, eV": {"r²SCAN": 1.61, "PBEsol": 1.68, "RPBE": 1.35}}, "doubts": ["Some of these results are doubtful; see the notes after them."], "notes_on_the_results": {"doubts": ["The search found other magnetic states, lower by up to 0.07 eV in r²SCAN. Their energies are used, but their structures weren't relaxed again. r²SCAN tends to overstate metals' magnetism."]}, "run_times": ["r²SCAN relaxation of the crystal, and its stresses in each functional, in the DFT code (4 atoms): 122 s on 16 vCPUs (AMD EPYC).", "r²SCAN relaxation of the clean face in the DFT code (8 atoms): 14 s on 16 vCPUs (Intel Xeon).", "r²SCAN relaxation, 25 runs (63 to 128 atoms): 8 to 26 s each on one H100.", "r²SCAN single point, with a search for lower electronic states, in the DFT code, 23 runs (63 to 64 atoms): 118 to 951 s each on 16 vCPUs (AMD EPYC, Intel Xeon).", "PBEsol single point, with a search for lower electronic states, in the DFT code, 26 runs (64 to 128 atoms): 13 to 27 s each on one H100.", "RPBE single point, with a search for lower electronic states, in the DFT code, 26 runs (64 to 128 atoms): 14 to 38 s each on one H100.", "r²SCAN vibrations in the DFT code, 2 runs (64 to 128 atoms): 23 to 30 s each on one H100.", "search for forms and paths on a learned potential, 2 runs (63 to 127 atoms): 3,686 to 4,350 s each on 16 vCPUs (AMD EPYC).", "r²SCAN single points on proposed structures in the DFT code, 9 runs (63 atoms): 149 to 572 s each on 16 vCPUs (Intel Xeon).", "r²SCAN relaxation, 18 runs (63 atoms): 27 to 409 s each on 16 vCPUs (AMD EPYC, Intel Xeon).", "r²SCAN climbing-image elastic band in the DFT code, 15 runs (63 atoms): 175 to 1,524 s each on 16 vCPUs (AMD EPYC, Intel Xeon).", "r²SCAN climbing-image elastic band in the DFT code, 33 runs (63 to 127 atoms): 18 to 68 s each on one H100.", "PBEsol single point, with a search for lower electronic states, in the DFT code, 22 runs (63 atoms): 44 to 328 s each on 16 vCPUs (AMD EPYC, Intel Xeon).", "RPBE single point, with a search for lower electronic states, in the DFT code, 22 runs (63 atoms): 59 to 510 s each on 16 vCPUs (AMD EPYC, Intel Xeon).", "r²SCAN vibrations, for some of the atoms, in the DFT code, 27 runs (63 to 127 atoms): 65 to 191 s each on one H100.", "r²SCAN single point, with a search for lower electronic states, in the DFT code, 25 runs (127 to 128 atoms): 21 to 50 s each on one H100.", "r²SCAN single points on proposed structures in the DFT code, 8 runs (127 atoms): 15 to 25 s each on one H100.", "search for forms and paths on a learned potential (127 atoms): 2,444 s on 32 vCPUs (AMD EPYC)."]}